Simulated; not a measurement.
{"formula": "LuN", "space_group": "Fm-3m", "property": "relaxed structure and ground state", "method": {"name": "r²SCAN", "program": "VASP 6.6.1", "in_general": "The crystal is relaxed with density functional theory in VASP, a plane-wave PAW code, using r²SCAN, a meta-GGA functional, with spin. DFT starts from a learned potential's guess (PET-MAD or PET-OMat) where that lies near the starting structure, and from the starting structure too where the guess goes far. A few collinear magnetic orders are tried wherever a moment survives, and the relaxation keeps the starting symmetry unless such an order lowers it. All this is at 0 K, for perfectly ordered crystals, without zero-point energy, spin–orbit coupling, a Hubbard U or long-range dispersion forces. VASP gives the energies, forces and stresses, and our own optimiser moves the atoms and the cell, with the stress corrected for the finite cutoff."}, "values": {"volume_Å3_per_atom": 13.42, "density_g_per_cm3": 11.69, "formation_energy_eV_per_atom": -2.039, "cohesive_energy_eV_per_atom": 6.58, "band_gap_eV": 0.25, "least_direct_gap_eV": 0.94, "magnetic_order": "none"}, "structure": {"cell": {"a": 4.753}, "sites": [["Lu", "4a", 0, 0, 0], ["N", "4b", 0.5, 0.5, 0.5]], "relaxed_in": "r²SCAN", "starting_structure": "a measured one from the Crystallography Open Database", "before_relaxation": {"space_group": "Fm-3m", "cell": {"a": 4.766}, "sites": [["Lu", "4a", 0, 0, 0], ["N", "4b", 0.5, 0.5, 0.5]]}}, "measured": ["Measured at an unlisted temperature: a = 4.766 Å (Wyckoff, Crystal Structures, volume 1, 1963; COD 9008670). The relaxed volume is 0.8% smaller."], "notes_on_the_results": {"notes": ["Relaxed LuN: space group Fm-3m, 2 atoms in the primitive cell, 13.42 Å³ per atom, 11.69 g/cm³", "Neighbours: Lu has 6 N at 2.38 Å and 12 Lu at 3.36 Å [LuN₆ octahedron]. N has 6 Lu at 2.38 Å.", "Formation energy: −2.039 eV per atom, from hcp Lu (space group P6_3/mmc, ferromagnetic in r²SCAN, unlike the real metal; the moments lower it by about 25 meV per atom) and N₂ molecules.", "Magnetism: no moments survive from a start with parallel spins.", "Band gap (r²SCAN): 0.25 eV, indirect, from Γ to X. The least direct gap is 0.94 eV, at X."]}, "run_times": {"this_calculation": ["VASP, r²SCAN single point, 3 runs (2 atoms): from 23 s (6×6×6 k-mesh, spin-polarised, light settings) to 41 s (12×12×12 k-mesh) on 4 vCPUs, summing to 97 s.", "The learned potential PET-OMat, finite-difference Hessian to precondition DFT's relaxation (2 atoms): 8 s on 4 vCPUs (Intel Xeon).", "VASP, r²SCAN relaxation (2 atoms, 7×7×7 k-mesh, 2 steps): 58 s on 4 vCPUs (AMD EPYC).", "VASP, r²SCAN single point with band energies (2 atoms, 9×9×9 k-mesh, bands at 151 k-points): 55 s on 4 vCPUs (AMD EPYC).", "Together these used 15 vCPU-minutes."]}}